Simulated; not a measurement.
{"formula": "AgBiF4", "space_group": "P4/mmm", "property": "lattice thermal conductivity", "of": {"temperature_K": 600}, "method": {"name": "the phonons' Boltzmann equation with three-phonon, four-phonon and isotope scattering, and wave-like tunnelling between branches, on forces from r²SCAN", "program": "The DFT code, phono3py 4.13 and FourPhonon 1.3, with our own scripts for the force constants", "known_error": "In our tests near 300 K, some in PBEsol, crystals that were too anharmonic for this method or had imaginary modes came out at 0.3 to 4 times the measured value."}, "notes": ["The crystal is taken as perfectly ordered, and any mixing of its elements on one kind of site, as in a solid solution, would usually lower the conductivity, and greatly if their masses differ widely.", "Wavevectors q are in the reciprocal axes of the conventional cell.", "The vibrations are calculated without spin–orbit coupling, which can shift them with such heavy atoms.", "The remaining notes are on the crystal's structure and ground state.", "r²SCAN puts Cu's and Ag's filled d levels too high, so such a compound's gap is typically 1 to 2 eV too narrow, and can close.", "With spin–orbit coupling a gap in r²SCAN is usually too narrow, so it needn't be nearer the real one than the gap without."], "caution": "Some of these results are doubtful; see the notes after them.", "structure": {"cell": {"a": 3.957, "c": 5.816}, "sites": [["Ag", "1a", 0, 0, 0], ["Bi", "1d", 0.5, 0.5, 0.5], ["F", "4i", 0, 0.5, 0.2734]], "relaxed_in": "r²SCAN", "starting_structure": "a calculated one, made by putting other elements into a structure from the Materials Project or the Crystallography Open Database and relaxing it with the learned potential PET-OMat"}, "values": {"conductivity_W_per_m_K": null}, "ground_state": {"method": "r²SCAN", "program": "dft", "energy_above_hull_meV_per_atom": 19, "magnetic_order": "none"}, "notes_on_the_results": {"notes": ["The conductivity isn't settled, since in displacements as large as thermal motion's at 600 K the cubic forces are 33.2% of the harmonic ones, and we trust force constants of the lattice at rest only up to 30%. The fitted force constants give no imaginary phonon.", "Its phonons' widths are on average 40.2% of their frequencies, counting none as over 100%, where we trust this perturbation theory only up to 8%. The solution itself came to 1.04 W/(m K), as a mean over directions. That and the figures below may be far off, and count as no values. In our tests, crystals that were too anharmonic mostly came out at 0.4 to 0.9 times their measured conductivities, but CuI at 4 times. The force constants were fitted to the forces in 108 randomly displaced supercells, with Born charges found by perturbation theory with r²SCAN.", "By direction, the solution came to 1.17 W/(m K) in the plane of a and b, and 0.80 along c.", "The heat capacity is 2.67 MJ/(m³ K). In displacements as large as classical thermal motion's, the cubic forces are 33% of the harmonic ones. The strongest bonds set that figure, which says little of a loosely held atom. Over all the modes, most of which carry little heat, the phonons' widths are on average 40.2% of their frequencies. Four-phonon collisions make 32% of the scattering of those that carry the heat.", "Half of the heat is carried by phonons below 55 cm⁻¹, and nine tenths below 225, in a spectrum that reaches 417. Half is carried by free paths of over 0.91 nm, in modes that hold 3.6% of the heat capacity. Half is carried by phonons that are faster than 2.0 km/s, and half by those that live longer than 0.45 ps. These medians follow whichever modes still carry the heat, so more scattering can raise them.", "By frequency, in steps of 50 cm⁻¹ from zero, the shares of the heat are 46, 23, 9, 8, 7 and 4%, with 3% above 300. By branch, counted from the lowest at each wavevector, the first 6 carry 16, 23, 19, 7, 5 and 2%, and the other 12 together 27%.", "These are the 8 modes with the largest shares of the heat on this mesh of 2,025 wavevectors, each with its number of equivalent wavevectors, its frequency, speed and lifetime, and their joint share: branch 3 at q = (1/15, 0, 1/9), ×8, 32 cm⁻¹, 3.7 km/s, 3.2 ps, 3.0%; branch 2 at q = (1/15, 0, 0), ×4, 12 cm⁻¹, 2.0 km/s, 19 ps, 2.9%; branch 3 at q = (0, 0, 1/9), ×2, 24 cm⁻¹, 3.7 km/s, 9.1 ps, 2.6%; branch 3 at q = (1/15, 0, 0), ×4, 24 cm⁻¹, 4.2 km/s, 4.0 ps, 2.6%; branch 2 at q = (1/15, 0, 1/9), ×8, 18 cm⁻¹, 2.0 km/s, 7.2 ps, 2.1%; branch 3 at q = (1/15, 1/15, 0), ×4, 34 cm⁻¹, 4.2 km/s, 3.5 ps, 1.9%; branch 3 at q = (1/15, 1/15, 1/9), ×8, 39 cm⁻¹, 3.8 km/s, 2.1 ps, 1.8%; branch 2 at q = (1/15, 1/15, 1/9), ×8, 21 cm⁻¹, 2.1 km/s, 6.5 ps, 1.7%. The modes nearest Γ also stand for the longer waves that the mesh misses, so their shares, and those of the lowest frequencies, depend on the mesh. The four-phonon rates are sampled at random, so the lifetime and share of a mode that is scattered mostly that way can be far off.", "It would be 22% higher without four-phonon scattering, the same with one isotope of each element, and 1% lower by relaxation times, which treat every collision as resisting the flow. Tunnelling between modes gives 59% of it, or 0.62 W/(m K), which is left out of the shares of the heat above. Our own correction for the longest sound waves, which phono3py's mesh samples poorly, gives 4% of the conductivity. In grains of 100 nm, whose walls scatter every phonon, it is 1.02 W/(m K), or 98% as much. That includes 0.62 W/(m K) of tunnelling, which was calculated again with the walls' scattering added to the modes' widths. Of the heat in those grains, tunnelling aside, half is carried below 59 cm⁻¹ and nine tenths below 227, and the lowest three branches carry 56%. With tunnelling, the conductivity within such a grain is 1.14 W/(m K) along a, 1.14 along b and 0.77 along c. Tunnelling isn't calculated again for the mean values without four-phonon scattering and with one isotope of each element, but is held at 0.62 W/(m K).", "By the fitted force constants, the lowest optical mode at Γ is 59 cm⁻¹, moving the atoms mostly perpendicular to c, with 46% of its kinetic energy on Bi, 37% on Ag and 17% on F; and the lowest mode of the waves that double the cell, at Z, is 34 cm⁻¹, moving the atoms mostly perpendicular to c, with 86% of its kinetic energy on Bi and 14% on F. Under 40 cm⁻¹ the fit can be off by tens of cm⁻¹, and can hide a weak instability. A mode can be low because its atoms are heavy, so these shares needn't show which atom is held most loosely.", "At 600 K its phonons are strongly damped. Heat then also shifts their frequencies, which is left out, and can change the value by a third or more.", "A separate calculation of its harmonic spectrum, by frozen waves, found no imaginary mode at its own wavevectors."]}, "run_times": {"this_property": ["Drawing of randomly displaced supercells: 1 s on 4 vCPUs (Intel Xeon).", "r²SCAN single point, 112 runs: from 7 s (18 atoms, 12 k-points) to 24 s (30 atoms, 18 k-points) on 4 vCPUs (AMD EPYC), summing to 24 min.", "r²SCAN DFPT permittivity and Born charges with their ground state (6 atoms, 150 k-points, further k-points of its own for the field's response): 25 s on 4 vCPUs (AMD EPYC).", "phono3py and FourPhonon, phonon Boltzmann transport with three-phonon scattering and randomly sampled four-phonon processes, after a fit of force constants to given forces (6 atoms, 2,025 three-phonon q-points): 3.9 min on 16 vCPUs (AMD EPYC).", "Together these used 2.7 vCPU-hours."]}}